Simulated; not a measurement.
{"subject": "Segregation of F to the coincidence interface of Rh(111) with N-terminated TiN(111)", "series": ["Guests at the coincidence interface of Rh(111) with N-terminated TiN(111), in which the guest changes", "F at the interfaces of Rh (fcc), in which the other material or the faces that meet changes"], "method": "Plane-wave PAW r²SCAN, at a cutoff of 570 eV, with no spin–orbit coupling, zero-point energy or entropy. The periodic cell has 187 sites and one guest for every 1.00 nm² of the interface, 10.7 Å from its images. Its size is fixed, and its second interface, whose atoms are held, is 12.7 Å away across the Rh. The learned potential PET-MAD proposed forms at the interface from 72 starts. r²SCAN relaxed 9 of those forms, mostly the likeliest to be lowest. The perfect crystal, in a cell of 108 sites, was searched likewise. The starts had the guest both on sites and in holes, and an atom that it replaces goes to the perfect crystal. A guest beside a vacancy wasn't tried, and a large one may lie lower there. Nor was it tried on the sites of the TiN or inside that, where it may lie lower. Relaxations ran to 0.015 eV/Å, looser than the program's default, on 4 k-points with a Gaussian smearing of 0.25 eV. Each energy is a single point on 25 k-points, at a smearing of 0.15 eV, with a search for lower electronic states, extrapolated to no smearing. In those the program solves a few k-points and interpolates to the rest, which isn't its default, and the search's trials take a coarser mesh. The other cells' meshes are about as dense. The other methods are such single points on r²SCAN's lowest structures, scaled to their own volume of Rh: PBEsol (510 eV, lengths × 0.9943) and RPBE (510 eV, lengths × 1.0142). Neighbours are an element's atoms up to 1.25 times as far as its nearest. A segregation energy is a form's energy less that of the guest's lowest form in the perfect crystal, so a negative one means that the interface binds it. Whether the guest would dissolve or precipitate isn't tested.", "known_errors": "In our tests on 6 cases at interfaces, twice the area moved the lowest segregation energy by 0.04 eV on average (8% of the mean size, and at most 0.11 eV), and the change in the work of separation by 0.07 eV on average (8% of the mean size, and at most 0.18 eV). Harder searches on other potentials found a form over 0.05 eV lower, in the bulk or at the interface, in none of 20 random cases, and on the faces in 4 of 20. None of those tests had a compound wire or SiO2. ", "lab_check": "Too few measurements could be compared to pass or fail our segregation energies at interfaces. Against the only one, a loosely measured enthalpy at Al's interface with Al₂O₃, r²SCAN bound the guest too weakly, by 57% of the measured size.", "clean_interface": {"method": "r²SCAN", "surface_cells_of_wire_and_partner": [16, 13], "angle_between_their_shortest_lattice_vectors_deg": 13.9, "wire_strain_percent": 0, "partner_principal_strains_percent": [-0.4, -0.4], "wire_thickness_A": 12.7, "partner_thickness_A": 8.9, "wire_atoms_in_a_full_layer": 16, "wire_atoms_added_at_the_interface": 0, "wires_outer_layers": [{"atoms": 16, "spacing_from_the_partners_first_layer_A": 1.83}], "pairs_across_the_interface": {"Rh-N": {"shortest_A": 1.98, "within_2.56_A": {"pairs_per_nm2": 19.0, "mean_A": 2.12}}, "Rh-Ti": {"shortest_A": 2.86, "within_3.62_A": {"pairs_per_nm2": 33.0, "mean_A": 3.22}}}, "work_of_separation_J_m2": 2.13, "work_of_parting_one_layer_within_the_wire_J_m2": 4.41, "found_by": "learned potentials' searches over translations and the number of the wire's atoms, with the lowest forms relaxed in r²SCAN. The orientation and termination were chosen, and the interface was kept sharp."}, "doubts": ["Some of these results are doubtful; see the notes after them."], "in_the_perfect_crystal": [{"form": "in place of Rh", "r²SCAN": {"site_without_the_guest": {"neighbours": "12 Rh at a mean 2.69 Å", "Voronoi_volume_A3": 13.7}, "guest_off_that_site_A": 0.56, "guest_to_neighbours_A": {"Rh": [2.29, 2.31, 2.31, 2.75, 2.75, 2.76, 2.76, 2.77, 2.77]}, "guest_Voronoi_volume_A3": 13.7, "largest_move_of_the_host_A": 0.06, "guest_Bader_charge_e": -0.68}}, {"form": "interstitial", "r²SCAN": {"nearest_site_of_the_clean_cell_A": 1.64, "guest_to_neighbours_A": {"Rh": [1.99, 1.99, 1.99, 1.99]}, "guest_Voronoi_volume_A3": 11.0, "largest_move_of_the_host_A": 0.34, "guest_Bader_charge_e": -0.65, "above_the_lowest_eV": 1.42}}], "at_the_interface": [{"form": "on a site of N, whose atom it has pushed into a hole, 0.8 Å from the plane, towards the TiN", "such_places_per_nm2": 3.0, "note": "The guest or the wire has displaced an atom of the other material, so the interface is no longer sharp.", "r²SCAN": {"site_without_the_guest": {"neighbours": "3 Ti at a mean 2.01 Å and 2 Rh at a mean 2.20 Å", "Voronoi_volume_A3": 10.2}, "guest_off_that_site_A": 0.33, "guest_to_neighbours_A": {"Ti": [2.05, 2.05, 2.06], "Rh": [2.53, 2.62, 2.89], "N": [2.71, 2.71, 2.72, 2.92, 2.92, 2.93, 2.93, 2.94, 2.96, 3.11]}, "guest_Voronoi_volume_A3": 11.6, "largest_move_of_the_host_but_for_the_pushed_atom_A": 0.23, "guest_Bader_charge_e": -0.82, "segregation_energy_eV": -2.02}}, {"form": "in place of Rh, 1.2 Å from the plane", "such_places_per_nm2": 3.0, "r²SCAN": {"site_without_the_guest": {"neighbours": "1 N at a mean 2.14 Å and 9 Rh at a mean 2.68 Å", "Voronoi_volume_A3": 13.0}, "guest_off_that_site_A": 0.64, "guest_to_neighbours_A": {"Rh": [2.19, 2.25, 2.47, 2.68, 2.69, 2.73], "N": [2.6, 2.68, 3.01]}, "guest_Voronoi_volume_A3": 13.1, "largest_move_of_the_host_A": 0.22, "guest_Bader_charge_e": -0.68, "segregation_energy_eV": -1.72}}, {"form": "in place of Rh, 0.9 Å from the plane", "such_places_per_nm2": 3.0, "r²SCAN": {"site_without_the_guest": {"neighbours": "1 N at a mean 2.13 Å, 9 Rh at a mean 2.69 Å and 1 Ti at a mean 2.86 Å", "Voronoi_volume_A3": 12.9}, "guest_off_that_site_A": 0.52, "guest_to_neighbours_A": {"Ti": [2.11], "Rh": [2.29, 2.67, 2.77, 2.78, 2.79, 2.81], "N": [2.37, 2.39, 2.49]}, "guest_Voronoi_volume_A3": 12.8, "largest_move_of_the_host_A": 0.46, "guest_Bader_charge_e": -0.71, "segregation_energy_eV": -1.64}}, {"form": "in place of Rh, 1.1 Å from the plane (the tightest site)", "such_places_per_nm2": 3.0, "r²SCAN": {"site_without_the_guest": {"neighbours": "2 N at a mean 2.25 Å, 9 Rh at a mean 2.70 Å and 1 Ti at a mean 2.87 Å", "Voronoi_volume_A3": 12.8}, "guest_off_that_site_A": 0.81, "guest_to_neighbours_A": {"Rh": [2.2, 2.23, 2.35, 2.59, 2.65], "N": [2.58, 2.7, 2.81]}, "guest_Voronoi_volume_A3": 13.0, "largest_move_of_the_host_A": 0.16, "guest_Bader_charge_e": -0.67, "segregation_energy_eV": -1.47}}, {"form": "in place of Rh, 1.0 Å from the plane", "such_places_per_nm2": 3.0, "r²SCAN": {"site_without_the_guest": {"neighbours": "1 N at a mean 2.00 Å and 9 Rh at a mean 2.69 Å", "Voronoi_volume_A3": 13.1}, "guest_off_that_site_A": 0.83, "guest_to_neighbours_A": {"Rh": [2.09, 2.24, 2.55, 2.56], "N": [2.49, 2.59, 2.92]}, "guest_Voronoi_volume_A3": 13.1, "largest_move_of_the_host_A": 0.51, "guest_Bader_charge_e": -0.67, "segregation_energy_eV": -1.03}}, {"form": "in place of Rh, 1.1 Å from the plane", "such_places_per_nm2": 3.0, "r²SCAN": {"site_without_the_guest": {"neighbours": "1 N at a mean 2.00 Å and 9 Rh at a mean 2.68 Å", "Voronoi_volume_A3": 13.0}, "guest_off_that_site_A": 0.86, "guest_to_neighbours_A": {"Rh": [2.15, 2.2, 2.3], "N": [2.53, 2.6, 2.89], "Ti": [2.93]}, "guest_Voronoi_volume_A3": 13.0, "largest_move_of_the_host_A": 0.52, "guest_Bader_charge_e": -0.67, "segregation_energy_eV": -1.03}}, {"form": "in place of Rh, 2.7 Å from the plane (the roomiest site)", "such_places_per_nm2": 3.0, "r²SCAN": {"site_without_the_guest": {"neighbours": "12 Rh at a mean 2.69 Å", "Voronoi_volume_A3": 13.8}, "guest_off_that_site_A": 0.82, "guest_to_neighbours_A": {"Rh": [2.11, 2.21, 2.24]}, "guest_Voronoi_volume_A3": 13.8, "largest_move_of_the_host_A": 0.14, "guest_Bader_charge_e": -0.67, "segregation_energy_eV": -0.44}}], "lowest_form": {"segregation_energy_eV": {"r²SCAN": -1.72, "PBEsol": -1.63, "RPBE": -1.65}, "agreement": "The methods agree on the sign. In r²SCAN, PBEsol and RPBE the interface binds the guest. They span 0.09 eV, or 5% of the largest."}, "cohesion": {"method": "The cell is parted between its two materials by 13 Å of vacuum, with a dipole correction, and relaxed. The change in the work of separation is the guest's energy on the faces less that in its lowest form at the interface (Rice and Wang's measure), so a positive one strengthens it and a negative one embrittles it. This is ideal brittle parting, with no plasticity, and it matters only as far as the guest gathers there. r²SCAN relaxed 4 forms on the faces, all but one from the potential. The two materials stay joined at the cell's second interface.", "lab_check": "This sort missed its lab check, of the sign of a guest's effect on adhesion. With the guest in the lowest form that counted on either face, r²SCAN (in some cases r²SCAN+rVV10) had the right sign in 12 of 13 cases where it lowers a measured adhesion, and in 6 of 11 where it raises one (3 of 11 before we found values on oxides' faces unsound, and stopped counting them). With the guest kept on the wire's face those were 9 of 13 and 9 of 11. Most of the measurements are loose, and a bare face can be far more reactive than a real one.", "doubts": ["Some of these results are doubtful; see the notes after them."], "with_the_guest_on_the_face_of_the_wire": {"form": "added, 1.6 Å beyond the outermost plane of the face of Rh", "r²SCAN": {"guest_to_neighbours_A": {"Rh": [2.22, 2.23, 2.23]}, "largest_move_of_the_host_A": 0.05, "guest_Bader_charge_e": -0.65, "change_in_work_function_eV": 0.18, "segregation_energy_eV": -3.72}, "change_in_work_of_separation_eV_per_guest": {"r²SCAN": -2.01, "PBEsol": -2.33, "RPBE": -1.96}, "at_this_coverage": {"r²SCAN": {"J_m2": -0.32, "percent_of_the_clean_work": -15.1}}, "agreement": "The methods agree on the sign. In r²SCAN, PBEsol and RPBE it lowers the work of this parting, which isn't the easiest. They span 0.37 eV, or 16% of the largest."}, "with_the_guest_on_the_face_of_the_other_material": {"form": "added, on an atom of Ti that has come out through the N layer of the face of TiN", "r²SCAN": {"guest_to_neighbours_A": {"Ti": [1.76]}, "largest_move_of_the_host_A": 1.64, "guest_Bader_charge_e": -0.63, "change_in_work_function_eV": 0.06, "segregation_energy_eV": -4.97}, "change_in_work_of_separation_eV_per_guest": {"r²SCAN": -3.25, "PBEsol": -3.2, "RPBE": -3.4}, "at_this_coverage": {"r²SCAN": {"J_m2": -0.52, "percent_of_the_clean_work": -24.4}}, "agreement": "The methods agree on the sign. In r²SCAN, PBEsol and RPBE it lowers the work of separation of the interface. They span 0.20 eV, or 6% of the largest."}, "notes_on_the_results": {"doubts": ["In r²SCAN, on the faces, the cell without the guest is magnetic, which may be an artefact."]}}, "structure": {"about": "The lowest form at the interface, relaxed in r²SCAN, in Å, from the guest outwards. The interface is normal to z.", "cell": [[10.749, 0.0, 0.0], [-5.375, 9.309, 0.0], [-5.375, 3.103, 21.653]], "atoms": "F 0.00 0.00 0.00; Rh 1.23 -1.79 0.25; Rh -0.09 -1.05 -1.99; Rh -1.54 -1.92 0.27; N 0.73 -1.28 2.15; Rh 1.33 1.28 -1.94; N -1.46 0.89 2.07; Rh -2.60 0.60 0.32; Rh -1.40 1.34 -1.92; Rh 2.74 0.48 0.29; N 1.52 1.63 2.02; Rh 1.36 2.70 0.25; Rh -1.30 2.90 0.27; Ti -0.94 -0.75 3.03; Rh 2.63 -1.04 -1.92; Rh -2.76 -1.01 -1.89; Ti -0.17 2.08 2.94; Ti 1.93 -0.02 3.04; N -2.19 -1.95 2.16; Rh 1.28 -3.36 -1.94; Rh -0.01 3.63 -1.90; Rh -1.41 -3.38 -1.94; N 3.58 -0.54 2.02; Rh -0.06 -4.15 0.22; Rh 1.29 -0.24 -4.12; N -0.58 3.81 2.02; Rh -1.41 -0.24 -4.13; Rh 3.99 -1.77 0.27; Ti 1.13 -2.91 3.08; N 0.28 0.43 4.37; Rh -4.13 -1.87 0.27; Ti -3.07 1.33 3.09; Rh -0.06 2.08 -4.11; Rh 4.02 1.28 -1.93; N -0.13 -4.11 2.21; Rh -4.05 1.32 -1.92; N -4.31 0.17 2.08; Rh 2.62 -4.01 0.26; Rh -0.07 -2.56 -4.10; Rh 2.66 3.59 -1.93; N 2.78 -3.42 2.16; Rh -3.98 2.90 0.24; Rh -2.71 3.66 -1.93; Ti 2.72 2.85 3.03; Rh -2.73 -4.25 0.25; Ti -1.79 -3.60 3.09; N -0.54 -2.43 4.44; N -3.50 3.03 2.18; N -2.63 -0.29 4.42; Ti -3.87 -1.50 3.10; N 2.36 -1.72 4.42; Rh -5.27 0.51 0.29; Rh 2.63 2.07 -4.13; Rh -2.74 2.08 -4.11; N -1.78 2.57 4.39; Ti 4.00 -2.19 3.10; Rh 2.63 -2.57 -4.11; N 3.17 1.13 4.41; Rh 4.00 -3.34 -1.91; N 2.34 4.55 2.15; Rh -2.75 -2.57 -4.11; N 1.10 3.29 4.38; Ti -2.24 4.21 3.05; Rh 3.98 -0.25 -4.11; Rh 5.33 -1.03 -1.94; Ti 0.72 -1.23 5.61; Rh -4.09 -0.25 -4.11; Ti -1.35 0.91 5.59; Ti 0.66 4.98 3.10; Ti 1.51 1.63 5.58; Rh -0.07 0.52 -6.30; Ti -2.20 -1.94 5.62; N -3.45 -3.15 4.43; Rh 1.29 -4.90 -4.12; Rh -1.41 -4.91 -4.13; N 5.66 -2.67 2.02; Rh 1.27 -1.81 -6.31; Ti 3.60 -0.54 5.64; Rh -1.42 -1.80 -6.32; N -4.70 1.85 4.44; Ti -5.94 0.66 3.09; Ti -0.54 3.75 5.59; Rh -5.41 3.62 -1.94; Rh 5.36 -4.19 0.33; Rh 2.61 0.52 -6.31; Rh -2.77 0.53 -6.31; N -0.95 -0.76 6.81; Ti -5.13 3.52 3.09; Rh 1.27 2.86 -6.30; Rh -1.42 2.86 -6.30; N 1.94 -0.04 6.82; Ti -4.29 0.18 5.65; N -6.37 2.35 2.17; Rh -5.43 2.08 -4.12; N -0.12 2.09 6.82; N -5.51 -1.01 4.42; Ti 2.79 -3.41 5.62; Rh 5.32 -2.58 -4.11; Rh -6.67 2.78 0.25; Ti -3.43 3.02 5.62; N 4.42 -3.87 4.41; N 1.12 -2.92 6.79; Rh 3.98 -4.90 -4.12; Rh -0.08 -4.12 -6.31; N -3.85 4.72 4.45; N -3.01 1.38 6.82; Rh 3.96 -1.80 -6.32; Rh 6.67 -3.37 -1.92; N -1.78 -3.63 6.79; Rh 3.96 2.86 -6.31; Rh 2.61 -4.12 -6.32; N -3.85 -1.48 6.86; Rh -4.11 2.86 -6.30; Ti 0.29 0.42 8.14; N 4.02 -2.20 6.86; Rh 5.30 0.53 -6.32; N -2.18 4.23 6.81; Ti 5.66 -2.67 5.65; N 0.70 4.95 6.82; Ti -0.50 -2.43 8.15; Ti -2.58 -0.25 8.14; Rh -0.05 -1.01 -8.49; Rh 1.25 1.31 -8.49; Rh -1.43 1.30 -8.49; Ti 2.39 -1.78 8.19; Ti -1.76 2.58 8.14; Ti -6.36 2.32 5.62; Ti 3.15 1.12 8.14; Ti 1.13 3.27 8.14; Rh 2.62 -1.02 -8.51; Rh -2.77 -1.01 -8.50; N -6.75 4.00 4.44; N -5.91 0.65 6.85; N -5.09 3.52 6.79; N 0.74 -1.26 9.08; Rh 5.31 -4.12 -6.31; Rh 6.65 -4.91 -4.10; Rh -1.43 -3.31 -8.51; Rh 1.28 -3.37 -8.51; Rh 6.64 -1.80 -6.31; N -1.34 0.90 9.21; Ti -3.38 -3.12 8.19; Ti -5.50 5.20 5.62; Rh 3.93 1.32 -8.50; N 1.54 1.62 9.21; N -2.12 -1.93 9.08; Rh -4.14 1.28 -8.51; Ti -4.71 1.86 8.19; Ti -0.90 5.40 8.14; N 3.56 -0.54 9.20; Rh 3.94 -3.36 -8.50; N -0.53 3.75 9.21; Ti -5.48 -1.01 8.28; Rh 5.28 -1.02 -8.48; N -4.22 0.23 9.20; Ti -3.83 4.69 8.15; N -3.43 3.03 9.08; Rh -0.13 -5.70 -8.51; Rh 2.58 -5.71 -8.49; Rh 1.32 -0.20 -10.67; Rh -1.36 -0.27 -10.67; N -5.04 -2.73 9.20; Rh -0.11 2.09 -10.64; N -7.99 2.80 6.81; Rh 7.99 -4.12 -6.30; Rh 0.01 -2.57 -10.67; Ti -8.42 4.49 5.62; N -2.58 5.85 9.08; Rh 2.56 2.19 -10.67; Rh -2.81 1.99 -10.67; Rh 6.61 -3.32 -8.51; Ti -6.75 4.01 8.15; N -6.37 2.36 9.08; Rh 2.58 -2.63 -10.75; Rh 3.96 -0.18 -10.70; Rh 5.28 -5.68 -8.49; N -5.48 5.19 9.03; Rh 1.17 -4.99 -10.67; Rh 5.20 2.12 -10.75; Rh 5.20 -2.56 -10.70; Rh 3.85 -4.96 -10.67; Rh 6.64 -0.30 -10.70; Rh 7.95 -5.64 -8.49; N -8.39 4.50 9.08; Rh 6.53 -4.83 -10.67; Rh 8.01 -2.53 -10.75; Rh 9.24 -4.79 -10.67"}, "notes_on_the_results": {"doubts": ["A form at the interface that relaxed about 0.3 eV lower isn't counted, since in it the materials mixed."]}, "run_times": ["relaxations with the learned potential PET-MAD, which propose the guest's sites, 4 runs (108 to 187 atoms): 100 to 898 s each on 16 vCPUs (AMD EPYC, Intel Xeon).", "r²SCAN relaxation, 3 runs (108 to 109 atoms): 225 to 236 s each on 8 vCPUs (AMD EPYC, Intel Xeon).", "r²SCAN single point, with a search for lower electronic states, in the DFT code, 2 runs (108 to 109 atoms): 41 to 44 s each on one H100.", "r²SCAN single point, with a search for lower electronic states, in the DFT code, 12 runs (108 to 188 atoms): 43 to 197 s each on one H200.", "PBEsol stresses of the perfect crystal, for its lattice, in the DFT code (1 atoms): 6 s on 16 vCPUs (AMD EPYC).", "PBEsol single point, with a search for lower electronic states, in the DFT code, 7 runs (108 to 188 atoms): 21 to 68 s each on one H200.", "RPBE stresses of the perfect crystal, for its lattice, in the DFT code (1 atoms): 5 s on 16 vCPUs (AMD EPYC).", "RPBE single point, with a search for lower electronic states, in the DFT code, 2 runs (108 to 188 atoms): 32 to 40 s each on one H100.", "RPBE single point, with a search for lower electronic states, in the DFT code, 6 runs (108 to 188 atoms): 23 to 74 s each on one H200.", "r²SCAN relaxation, 10 runs (187 to 188 atoms): 14 to 26 s each on one H200.", "r²SCAN relaxation, 10 runs (187 to 188 atoms): 367 to 1,411 s each on 16 vCPUs (AMD EPYC, Intel Xeon).", "r²SCAN single point, with a search for lower electronic states, in the DFT code, in which at least one calculation stopped for want of memory (187 atoms): 4,174 s on 16 vCPUs (Intel Xeon).", "r²SCAN relaxation, 2 runs (187 to 188 atoms): 28 s each on one H100.", "r²SCAN single point, with a search for lower electronic states, in the DFT code (188 atoms): 2,541 s on 32 vCPUs (AMD EPYC).", "PBEsol single point, with a search for lower electronic states, in the DFT code (188 atoms): 38 s on one H100."]}